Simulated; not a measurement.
{"formula": "KLiSO4", "space_group": "P31c", "property": "lattice thermal conductivity", "of": {"temperature_K": 600}, "method": {"name": "the phonons' Boltzmann equation with three-phonon, four-phonon and isotope scattering, and wave-like tunnelling between branches, on forces from r²SCAN", "program": "The DFT code, phono3py 4.13 and FourPhonon 1.3, with our own scripts for the force constants", "known_error": "In our tests near 300 K, some in PBEsol, crystals that were too anharmonic for this method or had imaginary modes came out at 0.3 to 4 times the measured value."}, "notes": ["The crystal is taken as perfectly ordered, and any mixing of its elements on one kind of site, as in a solid solution, would usually lower the conductivity, and greatly if their masses differ widely.", "An element's sites are numbered in the order in which the structure lists them.", "Wavevectors q are in the reciprocal axes of the conventional cell.", "The remaining notes are on the crystal's structure and ground state.", "The gap in r²SCAN is typically 20 to 30% too narrow, by our tests."], "caution": "Some of these results are doubtful; see the notes after them.", "structure": {"cell": {"a": 5.11, "c": 8.706}, "sites": [["K", "2a", 0, 0, 0], ["Li", "2b", "1/3", "2/3", 0.1872], ["S", "2b", "1/3", "2/3", 0.7983], ["O", "2b", "1/3", "2/3", 0.9684], ["O", "6c", 0.0574, 0.3946, 0.7432]], "relaxed_in": "r²SCAN", "starting_structure": "a calculated one from the Materials Project"}, "values": {"conductivity_W_per_m_K": null}, "ground_state": {"method": "r²SCAN", "program": "dft", "energy_above_hull_meV_per_atom": 0, "magnetic_order": "none"}, "notes_on_the_results": {"notes": ["The conductivity isn't settled, since at 600 K the calculated widths of its phonons are on average 49.8% of their frequencies, counting none as over 100%, and we trust this perturbation theory only up to 8%. Without four-phonon scattering, whose calculated rates are unsure once they are so high, the mean width would be 18.3%. The fitted force constants give no imaginary phonon.", "The solution itself came to 1.39 W/(m K), as a mean over directions. That and the figures below may be far off, and count as no values. In our tests, crystals that were too anharmonic mostly came out at 0.4 to 0.9 times their measured conductivities, but CuI at 4 times. The force constants were fitted to the forces in 100 randomly displaced supercells, with Born charges found by perturbation theory with r²SCAN.", "By direction, the solution came to 1.34 W/(m K) in the plane of a and b, and 1.49 along c.", "The heat capacity is 2.56 MJ/(m³ K). In displacements as large as classical thermal motion's, the cubic forces are 21% of the harmonic ones. The strongest bonds set that figure, which says little of a loosely held atom. Over all the modes, most of which carry little heat, the phonons' widths are on average 49.8% of their frequencies, and would be 18.3% without four-phonon scattering. Four-phonon collisions make 63% of the scattering of those that carry the heat.", "Half of the heat is carried by phonons below 174 cm⁻¹, and nine tenths below 487, in a spectrum that reaches 1201 and whose widest gap runs from 645 to 1009. Half is carried by free paths of over 0.08 nm, in modes that hold 13% of the heat capacity. Half is carried by phonons that are faster than 1.2 km/s, and half by those that live longer than 0.07 ps. These medians follow whichever modes still carry the heat, so more scattering can raise them.", "By frequency, in steps of 100 cm⁻¹ from zero, the shares of the heat are 28, 31, 4, 2, 27, 0 and 6%, with 3% above 700. By branch, counted from the lowest at each wavevector, the first 6 carry 5, 8, 5, 2, 2 and 3%, and the other 36 together 76%.", "These are the 8 modes with the largest shares of the heat on this mesh of 605 wavevectors, each with its number of equivalent wavevectors, its frequency, speed and lifetime, and their joint share: branch 2 at q = (1/11, 0, 0), ×6, 22 cm⁻¹, 3.1 km/s, 0.35 ps, 3.6%; branch 3 at q = (0, 0, 1/5), ×2, 45 cm⁻¹, 5.7 km/s, 0.12 ps, 1.8%; branch 10 at q = (1/11, 0, 2/5), ×12, 122 cm⁻¹, 2.4 km/s, 0.16 ps, 1.3%; branch 8 at q = (1/11, 0, 2/5), ×12, 97 cm⁻¹, 3.9 km/s, 0.04 ps, 0.9%; branch 6 at q = (2/11, 0, 1/5), ×12, 83 cm⁻¹, 3.8 km/s, 0.03 ps, 0.7%; branch 3 at q = (1/11, 0, 0), ×6, 30 cm⁻¹, 3.7 km/s, 0.05 ps, 0.7%; branch 1 at q = (1/11, 0, 2/5), ×12, 39 cm⁻¹, 2.8 km/s, 0.06 ps, 0.7%; branch 7 at q = (0, 0, 2/5), ×2, 86 cm⁻¹, 5.0 km/s, 0.09 ps, 0.7%. The modes nearest Γ also stand for the longer waves that the mesh misses, so their shares, and those of the lowest frequencies, depend on the mesh. The four-phonon rates are sampled at random, so the lifetime and share of a mode that is scattered mostly that way can be far off.", "It would be 13% higher without four-phonon scattering, the same with one isotope of each element, and the same by relaxation times. Tunnelling between modes gives 98% of it, or 1.4 W/(m K), which is left out of the shares of the heat above. In grains of 100 nm, whose walls scatter every phonon, it is 1.39 W/(m K), or 100% as much. That includes 1.4 W/(m K) of tunnelling, which was calculated again with the walls' scattering added to the modes' widths. Of the heat in those grains, tunnelling aside, half is carried below 174 cm⁻¹ and nine tenths below 487, and the lowest three branches carry 18%. With tunnelling, the conductivity within such a grain is 1.34 W/(m K) along a, 1.34 along b and 1.49 along c. Tunnelling isn't calculated again for the mean values without four-phonon scattering and with one isotope of each element, but is held at 1.4 W/(m K).", "By the fitted force constants, the lowest optical mode at Γ is 45 cm⁻¹, with 96% of its kinetic energy on O (60% on O2 and 36% on O1); and the lowest mode of the waves that double the cell, at A, is 46 cm⁻¹, moving the atoms mostly perpendicular to c, with 60% of its kinetic energy on O (57% on O2), 20% on S and 16% on K. A mode can be low because its atoms are heavy, so these shares needn't show which atom is held most loosely.", "At 600 K its phonons are strongly damped. Heat then also shifts their frequencies, which is left out, and can change the value by a third or more. The widths and the four-phonon share may be too high, and the conductivity too low, since the crystal has stiff bonds, with phonons up to 1201 cm⁻¹, and where such bonds swing, as in a molecular ion, this method can overstate four-phonon scattering.", "A separate calculation of its harmonic spectrum, by frozen waves, found no imaginary mode at its own wavevectors.", "The remaining notes are on the crystal's structure and ground state.", "The crystal's relaxation began in space group Cc with 14 atoms in the primitive cell, and ended within 0.03 Å of the higher symmetry of space group P31c."]}, "run_times": {"this_property": ["Drawing of randomly displaced supercells: 2 s on 4 vCPUs (AMD EPYC).", "r²SCAN single point, 72 runs: from 4 s (70 atoms, 4 k-points) to 18 s (70 atoms, 6 k-points) on 16 vCPUs, summing to 11 min.", "r²SCAN single point, 32 runs: from 20 s (42 atoms, 6 k-points) to 29 s (56 atoms, 6 k-points) on 4 vCPUs (Intel Xeon), summing to 13 min.", "r²SCAN DFPT permittivity and Born charges with their ground state (14 atoms, 48 k-points, further k-points of its own for the field's response): 11 s on 16 vCPUs (Intel Xeon).", "phono3py and FourPhonon, phonon Boltzmann transport with three-phonon scattering and randomly sampled four-phonon processes, after a fit of force constants to given forces (14 atoms, 605 three-phonon q-points): 4.1 min on 16 vCPUs (AMD EPYC).", "Together these used 4.9 vCPU-hours."]}}